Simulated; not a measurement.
{"formula": "AgAs2", "space_group": "P2_1/c", "property": "Seebeck coefficient against doping and temperature", "of": {"carriers": "electrons"}, "method": {"name": "Boltzmann equation at a constant relaxation time, on HSE06's bands with spin–orbit coupling, as our own script fitted them to its levels and r²SCAN's", "program": "The DFT code and BoltzTraP2 26.3.1", "known_error": "In our tests on 16 doped crystals with gaps under 1 eV in r²SCAN, it missed 66 measured coefficients by 20 μV/K in the median, and nine in ten by under 70."}, "notes": ["BoltzTraP2 interpolated the bands from 646 k-points that symmetry leaves distinct, and misses further points near the edges by about 4 meV.", "Each mass is that of one parabolic band with as many electrons and the same conductivity or Seebeck coefficient. Those are of the electrons alone, and count the undoped crystal's own among them.", "The values without an axis are for grains of all orientations side by side. In so low a symmetry the axes are the conductivity's principal ones, which are found anew at each doping and temperature.", "While one sign of carrier conducts, the coefficient depends on how the relaxation time changes with energy, and not on its length. The second set of values has scattering in proportion to the density of states, which in doped crystals missed measurements by more, nearly always falling short, and sometimes had the wrong sign.", "Doping only moves the Fermi level in the static crystal's bands, which is crude at 10²¹ per cm³. Phonon drag and polarons are left out, and whether the crystal can be so doped or so heated isn't calculated."], "caution": "Some of these results are doubtful; see the notes after them.", "values": {"net_doping_per_cm3": [1e+18, 1e+19, 1e+20, 1e+21], "seebeck_coefficient_microvolt_per_K": {"300 K": [-451, -262, -131, -44], "600 K": [-594, -399, -222, -82], "900 K": [-579, -468, -278, -113]}, "seebeck_coefficient_with_scattering_by_density_of_states_microvolt_per_K": {"300 K": [-371, -180, -29, -15], "600 K": [-480, -285, -111, -33], "900 K": [-487, -359, -175, -55]}, "seebeck_coefficient_by_axis_microvolt_per_K": {"best conducting": {"300 K": [-463, -275, -149, -50], "600 K": [-617, -422, -241, -90], "900 K": [-605, -486, -294, -119]}, "second": {"300 K": [-445, -255, -118, -31], "600 K": [-574, -378, -200, -67], "900 K": [-577, -446, -258, -101]}, "third": {"300 K": [-441, -251, -116, -42], "600 K": [-578, -382, -207, -78], "900 K": [-529, -454, -267, -109]}}, "conductivity_over_relaxation_time_1e18_per_ohm_m_s": {"300 K": [0.12, 1.2, 9.9, 66], "600 K": [0.092, 0.91, 8.4, 62], "900 K": [0.087, 0.75, 7.2, 56]}, "conductivity_over_relaxation_time_by_axis_1e18_per_ohm_m_s": {"best conducting": {"300 K": [0.14, 1.4, 13, 110], "600 K": [0.12, 1.2, 12, 100], "900 K": [0.13, 1.1, 11, 96]}, "second": {"300 K": [0.12, 1.1, 9.2, 45], "600 K": [0.082, 0.81, 7.1, 41], "900 K": [0.069, 0.6, 5.6, 38]}, "third": {"300 K": [0.099, 0.97, 7.5, 42], "600 K": [0.069, 0.68, 6.0, 39], "900 K": [0.062, 0.53, 4.9, 36]}}, "undoped_seebeck_coefficient_microvolt_per_K": {"600 K": -222, "900 K": -144}, "undoped_seebeck_coefficient_with_scattering_by_density_of_states_microvolt_per_K": {"600 K": -191, "900 K": -154}, "undoped_seebeck_coefficient_by_axis_microvolt_per_K": {"best conducting": {"600 K": -210, "900 K": -195}, "second": {"600 K": -41, "900 K": 24}, "third": {"600 K": -451, "900 K": -238}}, "undoped_conductivity_over_relaxation_time_1e18_per_ohm_m_s": {"600 K": 0.00081, "900 K": 0.039}, "undoped_conductivity_over_relaxation_time_by_axis_1e18_per_ohm_m_s": {"best conducting": {"600 K": 0.0011, "900 K": 0.056}, "second": {"600 K": 0.00071, "900 K": 0.033}, "third": {"600 K": 0.00062, "900 K": 0.028}}, "undoped_carriers_of_each_sign_per_cm3": {"600 K": 5400000000000000.0, "900 K": 3.1e+17}, "fermi_level_above_the_conduction_band_bottom_eV": {"300 K": [-0.07, 0.0, 0.09, 0.26], "600 K": [-0.21, -0.09, 0.05, 0.25], "900 K": [-0.38, -0.21, -0.02, 0.23]}, "conductivity_mass_in_electron_masses": {"300 K": [0.24, 0.24, 0.29, 0.42], "600 K": [0.31, 0.31, 0.33, 0.46], "900 K": [0.37, 0.38, 0.39, 0.5]}, "seebeck_mass_in_electron_masses": {"300 K": [0.72, 0.75, 1.1, 1.5], "600 K": [1.1, 1.1, 1.2, 1.4], "900 K": [1.3, 1.3, 1.3, 1.4]}, "highest_power_factor_over_relaxation_time_1e10_W_per_m_K2_s": {"300 K": 21, "600 K": 53, "900 K": 80}, "doping_at_that_power_factor_per_cm3": {"300 K": 3e+20, "600 K": 4e+20, "900 K": 5e+20}, "seebeck_coefficient_at_that_power_factor_microvolt_per_K": {"300 K": -96, "600 K": -139, "900 K": -159}, "with_a_coefficient_of_at_least_100_microvolt_per_K": {"highest_power_factor_over_relaxation_time_1e10_W_per_m_K2_s": {"300 K": 20}, "doping_at_that_power_factor_per_cm3": {"300 K": 2e+20}, "seebeck_coefficient_at_that_power_factor_microvolt_per_K": {"300 K": -100}}, "gap_of_these_bands_eV": 0.95}, "structure": {"cell": {"a": 6.414, "b": 5.491, "c": 8.444, "beta": 112.67}, "sites": [["Ag", "4e", 0.152, 0.0236, 0.4173], ["As", "4e", 0.2544, 0.7284, 0.7], ["As", "4e", 0.4022, 0.1071, 0.0803]], "relaxed_in": "r²SCAN", "starting_structure": "a calculated one from the Alexandria database"}, "ground_state": {"method": "r²SCAN", "program": "dft", "energy_above_hull_meV_per_atom": 33, "magnetic_order": "none"}, "notes_on_the_results": {"notes": ["The bands are r²SCAN's, corrected by a fit to HSE06's own levels at 38 k-points. Near the edges the fit misses a point that is left out of it by about 6 meV, on average.", "The bands have a gap of 0.95 eV, against a gap of 0.56 eV in r²SCAN with spin–orbit coupling. HSE06 was made self-consistent on a thin k-mesh, which can widen a narrow gap by about 0.05 eV.", "Within 0.3 eV of their bottom, the conduction bands have minima at a point near k = (0.35, 0.42, 0.25) (4 valleys), at a point near k = (0.15, 0.18, −0.48) (4 valleys, 0.10 eV higher) and at the zone-boundary point k = (0.5, 0, 0) (one valley, 0.25 eV higher). Here k is in the reciprocal axes of the conventional cell. Valleys with a barrier of under 15 meV between them count as one.", "The undoped crystal's own electrons and holes change the coefficient by 10 μV/K or more up to 10¹⁸ per cm³ at 900 K, and the second set's often at heavier doping and lower temperature too. Those values hang on the gap, and on giving electrons and holes the same relaxation time.", "The undoped values hang on the gap, and the coefficient above all on the assumption that electrons and holes have the same relaxation time. At 600 K they hold only for a perfect crystal, since a real one's defects can outnumber so few carriers. At 300 K the gap is too wide for the sums to give them.", "The highest power factor is sought among the dopings of 10¹⁷ to 10²¹ per cm³ that give the coefficient the carriers' own sign, and leave the Fermi level within 0.5 eV of the gap. At 300 K its coefficient is under 100 μV/K in size, so the carriers' own conduction of heat would leave a poor thermoelectric.", "The remaining notes are on the crystal's structure and ground state.", "At its size, the gap in r²SCAN is typically 20 to 40% too narrow, by our tests, and can be under half the real one."]}, "run_times": {"this_property": ["r²SCAN+SOC single point with band energies, 12 runs (12 atoms, 72 k-points): from 30 s (bands at 8 k-points) to 66 s (bands at 67 k-points) on 16 vCPUs (Intel Xeon), summing to 9.9 min.", "Gaussian-process model of a hybrid's correction to the bands, 3 runs: 1 to 2 s each on 4 vCPUs (AMD EPYC), summing to 5 s.", "HSE06+SOC single point with band energies, 4 runs (12 atoms, 18 k-points, light settings): from 63 s to 2.8 min (both of those: bands at 9 k-points) on 32 vCPUs, summing to 6.9 min.", "BoltzTraP2, band interpolation and Boltzmann transport (12 atoms, 8 bands, 646 irreducible k-points): 19 s on 4 vCPUs (AMD EPYC).", "BoltzTraP2, band interpolation and search for valleys (12 atoms, 8 bands, 646 irreducible k-points): 16 s on 4 vCPUs (AMD EPYC).", "Together these used 6.4 vCPU-hours."]}}